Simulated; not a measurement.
{"formula": "Y7Sn3C2", "space_group": "I4/mmm", "property": "Bader charges", "method": {"name": "r²SCAN, with Bader's analysis of the density", "program": "our DFT code", "known_error": "In our tests on over 100 crystals, our DFT code's and VASP's mean charges of an element differed by 0.01 e in the median, and by about 0.3 e at most, in perchlorates, where our DFT code's match a calculation with all the electrons."}, "notes": ["Sites are numbered by element in the order of the structure's list, and are given only where an element's atoms differ by 0.05 e or more.", "A Bader charge is not an oxidation state: in a salt it's usually smaller, and in an alloy it also counts how the atoms share the space.", "Our own script averages the atoms' charges, and gives any maximum of the density on a bond between two like atoms of a non-metal or metalloid to those atoms.", "Electrons between the atoms, as in an electride, count as an atom's unless the density has a maximum there.", "The values leave out spin–orbit coupling."], "values": {"mean_charges_e": {"Y": 1.62, "Sn": -2.23, "C": -2.34}, "charges_of_unlike_sites_e": {"Y1": 1.56, "Y2": 1.69, "Y3": 1.61, "Sn1": -2.27, "Sn2": -2.2}, "mean_basin_volumes_Å3": {"Y": 17.1, "Sn": 47.4, "C": 18.8}}, "structure": {"cell": {"a": 4.845, "c": 25.549}, "sites": [["Y", "2a", 0, 0, 0], ["Y", "4e", 0, 0, 0.195], ["Y", "8g", 0, 0.5, 0.0958], ["Sn", "2b", 0, 0, 0.5], ["Sn", "4e", 0, 0, 0.3188], ["C", "4e", 0, 0, 0.097]], "relaxed_in": "r²SCAN", "starting_structure": "a calculated one from the Alexandria database"}, "ground_state": {"method": "r²SCAN", "program": "our DFT code", "energy_above_hull_meV_per_atom": 0, "magnetic_order": "none"}, "run_times": {"this_property": ["Our DFT code, r²SCAN single point with Bader charges (12 atoms, 288 k-points): 23 s on 4 vCPUs (AMD EPYC)."]}}